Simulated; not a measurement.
{"formula": "Na3AgS2", "space_group": "Ibam", "property": "lattice thermal conductivity", "of": {"temperature_K": 300}, "method": {"name": "the phonons' Boltzmann equation with three-phonon, four-phonon and isotope scattering, and wave-like tunnelling between branches, on forces from r²SCAN", "program": "The DFT code, phono3py 4.13 and FourPhonon 1.3, with our own scripts for the force constants", "known_error": "In our test of r²SCAN near 300 K on 7 crystals with such strongly damped phonons, it was typically a factor of 1.4 from the measured value, and mostly too low."}, "notes": ["The conductivity is a mean over directions, for the perfect lattice as it is at 0 K, whether or not that survives to this temperature.", "The force constants were fitted to the forces in 118 randomly displaced supercells, with Born charges found by perturbation theory with r²SCAN.", "The strongest bonds set the cubic forces' share, which says little of a loosely held atom.", "The carriers' medians are weighted by the heat that each mode carries, and that of the free path needn't be the product of the other two. These medians follow whichever modes still carry the heat, so more scattering can raise them.", "Branches are counted from the lowest at each wavevector.", "The phonons' mesh has 810 wavevectors, and a listed mode's share of the heat is that of all its equivalent wavevectors together. The modes nearest Γ also stand for the longer waves that the mesh misses, so their shares, and those of the lowest frequencies, depend on the mesh. The four-phonon rates are sampled at random, so the lifetime and share of a mode that is scattered mostly that way can be far off.", "Tunnelling between branches is in the conductivity, and is left out of the shares of the heat and of the medians.", "Wavevectors q are in the reciprocal axes of the conventional cell.", "The remaining notes are on the crystal's structure and ground state.", "r²SCAN puts Cu's and Ag's filled d levels too high, so such a compound's gap is typically 0.6 to 1.1 eV too narrow, and can close."], "caution": "Some of these results are doubtful; see the notes after them.", "values": {"conductivity_W_per_m_K": 1.8, "conductivity_by_axis_W_per_m_K": {"a": 1.9, "b": 1.8, "c": 1.8}, "isotopically_pure_conductivity_W_per_m_K": 1.8, "conductivity_in_100_nm_grains_W_per_m_K": 1.4, "conductivity_by_axis_within_one_100_nm_grain_W_per_m_K": {"a": 1.4, "b": 1.3, "c": 1.3}, "frequency_below_which_heat_is_carried_in_100_nm_grains_cm-1": {"50%": 48, "90%": 175}, "percent_of_heat_by_the_lowest_three_branches_in_100_nm_grains": 45, "lattice_thermal_diffusivity_mm2_per_s": 1.1, "isochoric_heat_capacity_MJ_per_m3_K": 1.69, "heat_carriers": {"median_free_path_nm": 22, "median_speed_km_per_s": 1.9, "median_lifetime_ps": 12, "percent_of_heat_capacity_that_carries_half_the_heat": 0.81}, "frequency_below_which_heat_is_carried_cm-1": {"50%": 39, "90%": 160}, "percent_of_heat_by_frequency_cm-1": {"0 to 20": 25, "20 to 40": 27, "40 to 60": 18, "60 to 80": 3, "80 to 100": 6, "100 to 120": 4, "120 to 140": 3, "140 to 160": 3, "160 to 180": 4, "180 to 200": 3, "over 200": 4}, "percent_of_heat_by_branch": {"1": 23, "2": 19, "3": 14, "4": 13, "5": 1, "6": 1, "7 to 36": 28}, "modes_that_carry_the_most_heat": [{"branch": 1, "at": "q = (0, 1/5, 1/9)", "equivalent_wavevectors": 4, "frequency_cm-1": 15, "speed_km_per_s": 1.9, "lifetime_ps": 170, "percent_of_heat": 4.5}, {"branch": 1, "at": "q = (1/9, 0, 1/9)", "equivalent_wavevectors": 4, "frequency_cm-1": 17, "speed_km_per_s": 2.0, "lifetime_ps": 140, "percent_of_heat": 4.2}, {"branch": 1, "at": "q = (1/9, 1/5, 1/9)", "equivalent_wavevectors": 8, "frequency_cm-1": 20, "speed_km_per_s": 2.0, "lifetime_ps": 51, "percent_of_heat": 2.7}, {"branch": 4, "at": "q = (1/9, 1/5, 0)", "equivalent_wavevectors": 4, "frequency_cm-1": 34, "speed_km_per_s": 3.8, "lifetime_ps": 21, "percent_of_heat": 2.2}, {"branch": 1, "at": "q = (0, 0, 1/9)", "equivalent_wavevectors": 2, "frequency_cm-1": 11, "speed_km_per_s": 2.1, "lifetime_ps": 120, "percent_of_heat": 2.2}, {"branch": 1, "at": "q = (0, 1/5, 0)", "equivalent_wavevectors": 2, "frequency_cm-1": 12, "speed_km_per_s": 2.2, "lifetime_ps": 110, "percent_of_heat": 2.1}, {"branch": 4, "at": "q = (1/9, 1/5, 1/9)", "equivalent_wavevectors": 8, "frequency_cm-1": 39, "speed_km_per_s": 3.3, "lifetime_ps": 14, "percent_of_heat": 2.0}, {"branch": 2, "at": "q = (1/9, 1/5, 1/9)", "equivalent_wavevectors": 8, "frequency_cm-1": 21, "speed_km_per_s": 1.9, "lifetime_ps": 40, "percent_of_heat": 2.0}], "heat_capacity_weighted_anharmonic_linewidth_percent_of_frequency": 4.3, "that_linewidth_without_four_phonon_scattering_percent": 2.6, "cubic_forces_at_classical_thermal_displacements_percent_of_harmonic": 27, "four_phonon_percent_of_heat_carrying_phonons_scattering": 18, "tunnelling_percent_of_conductivity": 13}, "structure": {"cell": {"a": 6.4, "b": 12.566, "c": 6.876}, "sites": [["Na", "4a", 0, 0, 0.25], ["Na", "8g", 0, 0.2665, 0.25], ["Ag", "4d", 0.5, 0, 0], ["S", "8j", 0.2302, 0.1313, 0]], "relaxed_in": "r²SCAN", "starting_structure": "a measured one from the Crystallography Open Database"}, "ground_state": {"method": "r²SCAN", "program": "dft", "energy_above_hull_meV_per_atom": 0, "magnetic_order": "none"}, "notes_on_the_results": {"notes": ["The conductivity would be 43% higher without four-phonon scattering, and unchanged in the relaxation-time approximation. The rise without four-phonon scattering is more than those collisions' share suggests, partly since it rests on modes with little other scattering, which are sampled coarsely.", "Our own correction for the longest sound waves, which phono3py's mesh samples poorly, gives 11% of the conductivity.", "The grains' walls are taken to scatter every phonon. The conductivity in grains includes 0.23 W/(m K) of tunnelling, which was calculated again with the walls' scattering added to the modes' widths. The values by axis within one grain include tunnelling.", "Tunnelling isn't calculated again for the mean values without four-phonon scattering and with one isotope of each element, but is held at 0.23 W/(m K).", "By the fitted force constants, the lowest optical mode at Γ is 31 cm⁻¹, moving the atoms mostly along c, with 97% of its kinetic energy on Ag; and the lowest mode of the waves that double the cell, at q = (1/2, 1/2, 0), is 20 cm⁻¹, moving the atoms mostly along c, with 89% of its kinetic energy on Ag. Under 40 cm⁻¹ the fit can be off by tens of cm⁻¹, and can hide a weak instability. A mode can be low because its atoms are heavy, so these shares needn't show which atom is held most loosely.", "At 300 K its phonons are strongly damped. Heat then also shifts their frequencies, which is left out, and can change the value by a third or more.", "A separate calculation of its harmonic spectrum, by frozen waves, found no imaginary mode at its own wavevectors.", "The remaining notes are on the crystal's structure and ground state.", "Learned potentials relaxed some other structures of this formula and put them higher, and DFT didn't calculate them, so one may still be lower."]}, "run_times": {"this_property": ["Drawing of randomly displaced supercells: 2 s on 4 vCPUs (AMD EPYC).", "r²SCAN single point, 112 runs: from 6 s (36 atoms, 12 k-points) to 22 s (60 atoms, 16 k-points) on 16 vCPUs (AMD EPYC), summing to 22 min.", "r²SCAN single point, 10 runs (36 atoms, 9 k-points): 19 to 24 s each on 4 vCPUs (AMD EPYC), summing to 3.6 min.", "r²SCAN DFPT permittivity and Born charges with their ground state (12 atoms, 72 k-points, further k-points of its own for the field's response): 13 s on 16 vCPUs (AMD EPYC).", "phono3py and FourPhonon, phonon Boltzmann transport with three-phonon scattering and randomly sampled four-phonon processes, after a fit of force constants to given forces (12 atoms, 810 three-phonon q-points): 4.7 min on 16 vCPUs (AMD EPYC).", "Together these used 7.5 vCPU-hours."]}}